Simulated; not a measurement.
{"formula": "ScHfB4", "space_group": "P6/mmm", "property": "electron–phonon coupling and superconductivity", "method": {"name": "Harmonic phonons and their coupling to the electrons by linear response in PBEsol, with spin–orbit coupling, and then the isotropic Eliashberg equations, with an assumed μ* of 0.13, the conventional value (arXiv:cond-mat/9604124), which we take at the phonons' root mean square energy", "program": "dft", "known_error": "In our tests on 11 heavy superconductors it gave 0.4 to 3.4 times the measured transition temperatures, and typically 0.8 times."}, "notes": ["The mesh of phonons stands for a supercell 13 Å wide. The electrons' smearing of 0.4 eV, with which the phonons were calculated, can hide a weak charge-density wave. For the sums over the Fermi surface, the phonons and their coupling were interpolated onto a much denser mesh.", "A transition temperature of zero means that none was found down to 0.1 K.", "It's in PBEsol since we don't run r²SCAN's linear response with spin–orbit coupling."], "caution": "Some of these results are doubtful; see the notes after them.", "values": {"electron_phonon_coupling_lambda": 0.24, "lambda_by_the_element_that_moves": {"Sc": 0.06, "Hf": 0.04, "B": 0.14}, "three_lowest_branches_share_of_lambda_percent": 18, "most_strongly_coupled_share_of_the_zone_that_gives_half_of_lambda_percent": 42, "superconducting_temperature_K": 0.0, "superconducting_temperature_at_other_mu_star_K": {"0.10": 0, "0.16": 0}, "superconducting_temperature_anisotropic_K": 0.0, "sommerfeld_coefficient_with_phonon_enhancement_mJ_per_K2_per_mol_of_formula_units": 4.0, "states_of_both_spins_at_fermi_level_per_eV_per_atom": 0.22, "plasma_energy_eV": 5.4, "root_mean_square_fermi_speed_1e6_m_per_s": 0.7, "coupling_weighted_logarithmic_mean_phonon_energy_meV": 49, "coupling_weighted_root_mean_square_phonon_energy_meV": 60, "lambda_times_mean_square_phonon_energy_meV2": 880, "phonon_energy_below_which_half_of_lambda_lies_meV": 62, "highest_phonon_energy_meV": 100}, "structure": {"cell": {"a": 3.137, "c": 7.014}, "sites": [["Sc", "1a", 0, 0, 0], ["Hf", "1b", 0, 0, 0.5], ["B", "4h", "1/3", "2/3", 0.2519]], "relaxed_in": "r²SCAN", "starting_structure": "a calculated one, made by putting other elements into a structure from the Materials Project or the Crystallography Open Database and relaxing it with the learned potential PET-OMat"}, "ground_state": {"method": "r²SCAN", "program": "dft", "energy_above_hull_meV_per_atom": 5, "magnetic_order": "none"}, "notes_on_the_results": {"notes": ["The values aren't for the structure given, but for the one to which it relaxes again in PBEsol without spin–orbit coupling, where its volume is 1.9% smaller.", "With an eighth of the points on the mesh for the Fermi surface, λ comes out within 1%. The full mesh's density of states is within 3% of the converged one. The phonons' own mesh wasn't refined.", "The remaining notes are on the crystal's structure and ground state.", "Another structure of this formula, one from OQMD in space group Immm, lies 5 meV per atom below the crystal."]}, "run_times": {"this_property": ["PBEsol single point, 2 runs (6 atoms): 3 s (256 k-points) and 7 s (1,792 k-points) on 4 vCPUs.", "PBEsol relaxation (6 atoms, 864 k-points, 5 steps): 5 s on 4 vCPUs (AMD EPYC 9R45).", "PBEsol+SOC DFPT electron–phonon coupling with its ground state, Boltzmann resistivity and Eliashberg equations (6 atoms, 864 k-points, 32-point q-mesh, 10,976-point fine k- and q-mesh): 12 min on 60 vCPUs (Intel Xeon).", "Together these used 12 vCPU-hours."]}}